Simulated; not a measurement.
{"subject": "Segregation of Ru in place of Sc to the Σ5 (310)[001] symmetric tilt boundary of Al3Sc (L12)", "series": ["Guests in place of Sc at the Σ5 (310)[001] symmetric tilt boundary of Al3Sc (L12), in which the guest changes", "Ru in place of Sc at the grain boundaries of Al3Sc (L12), in which the boundary changes"], "method": "Plane-wave PAW r²SCAN, at a cutoff of 450 eV, with no spin–orbit coupling, zero-point energy or entropy. The periodic cell has 176 sites and one guest for every 1.06 nm² of the boundary, 8.2 Å from its images. Its size is fixed, and its second boundary, whose atoms are held, is 14.6 Å away. The learned potential PET-MAD proposed forms at the boundary from 42 starts. r²SCAN relaxed 6 of those forms, mostly the likeliest to be lowest. The perfect crystal, in a cell of 108 sites, was searched likewise. Throughout, the perfect crystal included, the guest replaces one Sc atom. It may prefer another sort of site, which isn't compared here. A guest beside a vacancy wasn't tried, and a large one may lie lower there. Relaxations ran to 0.015 eV/Å, looser than the program's default, on 4 k-points with a Gaussian smearing of 0.25 eV. Each energy is a single point on 19 k-points, at a smearing of 0.15 eV, with a search for lower electronic states, extrapolated to no smearing. In those the program solves a few k-points and interpolates to the rest, which isn't its default, and the search's trials take a coarser mesh. The other cells' meshes are about as dense. The other methods are such single points on r²SCAN's lowest structures, scaled to their own volume of Al3Sc: PBEsol (360 eV, lengths × 0.9961) and RPBE (360 eV, lengths × 1.0128). Neighbours are an element's atoms up to 1.25 times as far as its nearest. A Bader charge is left out where the program warned that the basins are ill-defined. A segregation energy is a form's energy less that of the guest's lowest form in the perfect crystal, so a negative one means that the boundary binds it. Whether the guest would dissolve or precipitate isn't tested.", "known_errors": "In our tests on 6 cases in conducting compounds, twice the area moved the lowest segregation energy by 0.03 eV on average (3% of the mean size, and at most 0.05 eV), and the change in the work of separation by 0.02 eV on average (2% of the mean size, and at most 0.03 eV). Harder searches on other potentials found a form over 0.05 eV lower, in the bulk or at the boundary, in 1 of 20 random cases, and on the faces in 1 of 20. The wider cells were of NiAl, RuAl and TiN, the searches were in those, ZrN and TaN, and neither had a silicide or an antisite.", "lab_check": "Too few measurements could be compared to pass or fail our segregation energies in conducting compounds. Against the only one, a loosely measured free energy in NiAl, r²SCAN bound the guest too strongly, by 438% of the measured size.", "clean_boundary": {"method": "r²SCAN", "crystal": "L12", "sigma": 5, "disorientation_deg": 36.87, "energy_J_m2": 0.948, "excess_volume_A": 0.36, "work_of_separation_J_m2": 2.34, "roomiest_hole_radius_A": 2.33, "roomiest_hole_radius_in_the_bulk_A": 2.04, "repeat_in_coincidence_cells": 1, "found_by": "A search of 14,203 trials on interatomic potentials, ranked by the learned PET-MAD, varied the grains' slide, the boundary's number of atoms and its repeat, at the crystal's composition. r²SCAN relaxed the lowest candidates, and this is the lowest of those that ended soundly, or the simplest that ties with it."}, "in_the_perfect_crystal": [{"form": "in place of Sc", "r²SCAN": {"site_without_the_guest": {"neighbours": "12 Al at a mean 2.89 Å", "Voronoi_volume_A3": 17.1}, "guest_off_that_site_A": 0.52, "guest_to_neighbours_A": {"Al": [2.5, 2.5, 2.54, 2.75, 2.76, 2.81, 2.83, 2.87, 2.88]}, "guest_Voronoi_volume_A3": 15.7, "largest_move_of_the_host_A": 0.13, "guest_Bader_charge_e": -2.85}}], "at_the_boundary": [{"form": "off its site, 0.5 Å from the plane, with one Sc site left empty 3.5 Å away", "such_places_per_nm2": 1.89, "r²SCAN": {"site_without_the_guest": {"neighbours": "11 Al at a mean 2.87 Å and 6 Sc at a mean 3.97 Å", "Voronoi_volume_A3": 17.4}, "guest_off_that_site_A": 3.5, "guest_to_neighbours_A": {"Al": [2.41, 2.42, 2.53, 2.53, 2.55, 2.55, 2.61, 2.61], "Sc": [2.63]}, "guest_Voronoi_volume_A3": 12.9, "largest_move_of_the_host_A": 0.31, "guest_Bader_charge_e": -5.16, "segregation_energy_eV": -1.08}}, {"form": "in place of Sc, 1.9 Å from the plane", "such_places_per_nm2": 1.89, "r²SCAN": {"site_without_the_guest": {"neighbours": "10 Al at a mean 2.88 Å and 6 Sc at a mean 3.87 Å", "Voronoi_volume_A3": 18.3}, "guest_off_that_site_A": 0.38, "guest_to_neighbours_A": {"Al": [2.52, 2.61, 2.62, 2.68, 2.68, 2.72, 2.73, 2.89, 2.9]}, "guest_Voronoi_volume_A3": 16.0, "largest_move_of_the_host_A": 0.27, "segregation_energy_eV": -0.81}}, {"form": "in place of Sc, 2.8 Å from the plane", "such_places_per_nm2": 1.89, "r²SCAN": {"site_without_the_guest": {"neighbours": "11 Al at a mean 2.95 Å and 6 Sc at a mean 4.00 Å", "Voronoi_volume_A3": 19.0}, "guest_off_that_site_A": 0.65, "guest_to_neighbours_A": {"Al": [2.46, 2.55, 2.56, 2.69, 2.72, 2.73, 2.85, 2.86, 2.93, 2.95]}, "guest_Voronoi_volume_A3": 15.7, "largest_move_of_the_host_A": 0.37, "segregation_energy_eV": -0.77}}, {"form": "off its site, 0.4 Å from the plane, with one Sc site left empty 2.3 Å away", "such_places_per_nm2": 1.89, "r²SCAN": {"site_without_the_guest": {"neighbours": "12 Al at a mean 3.08 Å and 4 Sc at a mean 3.75 Å", "Voronoi_volume_A3": 20.9}, "guest_off_that_site_A": 2.31, "guest_to_neighbours_A": {"Al": [2.42, 2.43, 2.49, 2.5, 2.54, 2.54, 2.64, 2.64, 3.02]}, "guest_Voronoi_volume_A3": 15.6, "largest_move_of_the_host_A": 0.3, "guest_Bader_charge_e": -4.79, "segregation_energy_eV": -0.65}}, {"form": "in place of Sc, 3.2 Å from the plane (the tightest site)", "such_places_per_nm2": 1.89, "r²SCAN": {"site_without_the_guest": {"neighbours": "12 Al at a mean 2.91 Å", "Voronoi_volume_A3": 17.4}, "guest_off_that_site_A": 0.47, "guest_to_neighbours_A": {"Al": [2.51, 2.53, 2.66, 2.68, 2.7, 2.76, 2.91, 2.92, 3.02, 3.04]}, "guest_Voronoi_volume_A3": 16.0, "largest_move_of_the_host_A": 0.16, "segregation_energy_eV": -0.17}}, {"form": "in place of Sc, 1.7 Å from the plane (the roomiest site)", "such_places_per_nm2": 1.89, "r²SCAN": {"site_without_the_guest": {"neighbours": "12 Al at a mean 3.08 Å and 5 Sc at a mean 3.83 Å", "Voronoi_volume_A3": 20.9}, "guest_off_that_site_A": 0.96, "guest_to_neighbours_A": {"Al": [2.5, 2.52, 2.52, 2.52, 2.68, 2.69, 2.71, 2.71], "Sc": [3.42, 4.11, 4.11, 4.12, 4.2, 4.2]}, "guest_Voronoi_volume_A3": 17.6, "largest_move_of_the_host_A": 0.27, "segregation_energy_eV": -0.08}}], "lowest_form": {"segregation_energy_eV": {"r²SCAN": -1.08, "PBEsol": -0.97, "RPBE": -0.95}, "agreement": "The methods agree on the sign. In r²SCAN, PBEsol and RPBE the boundary binds the guest. They span 0.13 eV, or 12% of the largest."}, "cohesion": {"method": "The cell is parted at the weakest cut that was found for the clean boundary (others may be as weak) by 13 Å of vacuum, with a dipole correction, and relaxed. The change in the work of separation is the guest's energy on the faces less that in its lowest form at the boundary (Rice and Wang's measure), so a positive one strengthens it and a negative one embrittles it. This is ideal brittle parting, with no plasticity, and it matters only as far as the guest gathers there. r²SCAN relaxed 5 of the potential's forms on the faces.", "lab_check": "Too few measurements could be compared to pass or fail our changes to cohesion in conducting compounds. r²SCAN had the right sign for 0 of 2 guests that mechanical tests find to strengthen NiAl's boundaries, or for 2 of 2 with the guest left where the cut finds it. No other compound was checked.", "with_the_guest_in_its_lowest_form_on_or_just_under_either_face": {"form": "in place of Sc, 0.7 Å beneath the outermost plane of a face that ends in Al and Sc, though open to the vacuum", "r²SCAN": {"site_without_the_guest": {"neighbours": "8 Al at a mean 2.99 Å"}, "guest_off_that_site_A": 0.59, "guest_to_neighbours_A": {"Al": [2.57, 2.6, 2.62, 2.62, 2.62, 2.62, 2.67, 2.67]}, "largest_move_of_the_host_A": 0.34, "guest_Bader_charge_e": -3.65, "change_in_work_function_eV": 0.25, "segregation_energy_eV": -1.25}, "change_in_work_of_separation_eV_per_guest": {"r²SCAN": -0.17, "PBEsol": -0.3, "RPBE": -0.16}, "at_this_coverage": {"r²SCAN": {"J_m2": -0.03, "percent_of_the_clean_work": -1.1}}, "agreement": "The methods agree on the sign. In r²SCAN, PBEsol and RPBE it lowers the work of separation of the boundary. They span 0.14 eV, or 47% of the largest."}, "with_the_guest_left_where_that_cut_finds_it": {"form": "in the outermost plane of a face that ends in Al, with one Sc site left empty 3.6 Å away", "r²SCAN": {"site_without_the_guest": {"neighbours": "11 Al at a mean 2.88 Å", "Voronoi_volume_A3": 18.4}, "guest_off_that_site_A": 3.6, "guest_to_neighbours_A": {"Al": [2.31, 2.46, 2.46, 2.48, 2.48]}, "largest_move_of_the_host_A": 0.44, "guest_Bader_charge_e": -3.42, "change_in_work_function_eV": 0.02, "segregation_energy_eV": 0.49}, "change_in_work_of_separation_eV_per_guest": {"r²SCAN": 1.57, "PBEsol": 1.61, "RPBE": 1.34}, "at_this_coverage": {"r²SCAN": {"J_m2": 0.24, "percent_of_the_clean_work": 10.2}}, "agreement": "The methods agree on the sign. In r²SCAN, PBEsol and RPBE it raises the work of this parting, which isn't the easiest. They span 0.27 eV, or 17% of the largest."}}, "structure": {"about": "The lowest form at the boundary, relaxed in r²SCAN, in Å, from the guest outwards. The boundary is normal to z.", "cell": [[8.173, 0.0, 0.0], [4.087, 12.923, 0.0], [0.0, 0.0, 29.149]], "atoms": "Ru 0.00 0.00 0.00; Al 0.00 1.17 -2.10; Al 0.00 1.49 1.91; Al 2.07 -0.71 1.26; Al -2.07 -0.71 1.26; Al 1.94 -0.79 -1.46; Al -1.94 -0.79 -1.46; Al -1.98 1.69 -0.05; Al 1.98 1.69 -0.05; Sc 0.00 -2.63 -0.01; Al 0.00 -1.31 2.86; Sc 0.00 3.77 -0.29; Al -2.05 0.70 3.67; Al 2.05 0.70 3.67; Al 2.04 0.51 -3.86; Al -2.04 0.51 -3.86; Al -2.05 -3.20 2.28; Al -2.06 3.02 -2.49; Al 2.06 3.02 -2.49; Al 2.05 -3.19 2.28; Al 4.09 1.05 -1.77; Al 4.09 1.29 1.67; Sc -2.09 3.30 2.43; Sc 2.10 3.30 2.43; Al -2.03 -3.37 -2.40; Al 2.03 -3.37 -2.40; Sc -4.09 -2.51 -0.06; Al 2.07 -4.63 0.04; Al -2.06 -4.63 0.04; Al 0.00 2.66 4.35; Sc 0.00 2.47 -4.51; Al -4.09 -1.35 2.91; Sc -4.09 -1.43 -3.20; Al 0.00 -5.14 1.64; Sc 4.09 3.69 -0.34; Al 0.00 0.04 5.58; Sc -2.03 -1.92 4.93; Sc 2.03 -1.92 4.93; Al 0.00 -0.15 -5.69; Sc 0.00 -5.43 -1.72; Al 0.00 -3.85 4.27; Al 1.98 -2.07 -4.99; Al -1.98 -2.07 -4.99; Al 0.00 -3.94 -4.29; Al 0.00 4.96 -3.12; Al 0.00 5.20 2.90; Al -2.05 5.53 -1.44; Al 2.04 5.53 -1.44; Al -2.03 5.80 1.09; Al 2.04 5.80 1.09; Al 4.09 2.60 4.32; Sc 4.09 2.45 -4.48; Al -4.08 -5.11 1.66; Sc -2.05 1.97 6.25; Sc 2.05 1.97 6.25; Al 4.09 0.02 5.58; Al -2.04 1.82 -6.40; Al 2.04 1.82 -6.40; Al -2.05 4.40 -5.07; Al 2.05 4.40 -5.07; Sc -4.09 -5.44 -1.76; Al -4.09 -0.14 -5.74; Al -2.04 4.57 4.97; Al 2.05 4.57 4.97; Al -4.08 -3.84 4.28; Al 4.09 4.96 -3.11; Sc -2.05 -5.78 3.67; Sc 2.05 -5.78 3.67; Al -4.09 -4.01 -4.35; Al 4.09 5.23 2.91; Al 2.03 -5.92 -3.75; Al -2.03 -5.92 -3.75; Al 0.00 -2.56 6.89; Sc 0.00 -2.71 -7.00; Al -2.04 -0.62 7.54; Al 2.04 -0.62 7.54; Al 0.00 3.92 6.91; Al -2.04 -4.48 6.26; Al 2.04 -4.48 6.26; Al -2.03 -0.77 -7.67; Al 2.03 -0.77 -7.67; Al 0.00 3.77 -7.03; Al -2.04 -4.63 -6.36; Al 2.04 -4.63 -6.36; Al 0.00 1.31 8.18; Al -4.08 -2.56 6.89; Sc 0.00 1.18 -8.34; Al 0.00 -6.41 5.61; Sc 0.00 6.35 -5.69; Sc -4.09 -2.71 -7.00; Al 4.09 3.92 6.90; Al 4.09 3.77 -7.03; Al 4.09 1.31 8.18; Sc 4.09 1.17 -8.31; Sc 4.09 6.33 -5.69; Al -4.08 -6.42 5.61; Al 0.00 -1.26 9.51; Al -2.04 3.26 8.83; Al 2.05 3.26 8.83; Sc -2.04 -3.20 8.86; Sc 2.05 -3.20 8.86; Al 0.00 -5.13 8.19; Al -2.04 3.13 -8.97; Al 2.05 3.13 -8.97; Al 0.00 -1.41 -9.62; Al -2.04 5.72 -7.65; Al 2.05 5.72 -7.65; Al -2.04 -3.34 -8.96; Al 2.05 -3.34 -8.96; Sc -2.04 5.86 7.57; Sc 2.05 5.86 7.57; Al 0.00 -5.28 -8.29; Sc -2.04 0.69 10.12; Sc 2.05 0.69 10.12; Al -4.08 -1.26 9.51; Al -2.04 0.55 -10.27; Al 2.05 0.55 -10.27; Al -4.08 -5.13 8.19; Al -4.08 -1.41 -9.63; Al -4.09 -5.28 -8.30; Al 0.00 5.22 9.50; Sc 0.00 5.08 -9.59; Al 0.00 2.60 10.75; Al 0.00 2.49 -10.87; Al 0.00 -3.88 10.81; Al 4.09 5.21 9.50; Sc 4.09 5.09 -9.59; Sc 0.00 -3.99 -10.90; Al -2.04 -1.86 11.46; Al 2.05 -1.86 11.46; Al 4.09 2.60 10.76; Al 4.09 2.48 -10.86; Al -2.04 -5.77 10.19; Al 2.04 -5.77 10.19; Al -2.04 -5.92 -10.27; Al 2.05 -5.92 -10.27; Al -2.04 -2.04 -11.69; Al 2.05 -2.04 -11.69; Al 0.00 0.06 12.10; Sc 0.00 -0.08 -12.17; Al -4.08 -3.88 10.81; Sc -4.08 -4.00 -10.90; Sc -2.04 4.55 11.37; Sc 2.05 4.55 11.37; Al -2.04 4.49 -11.62; Al 2.05 4.49 -11.62; Al 4.09 0.05 12.10; Sc -4.08 -0.08 -12.17; Al -2.04 2.02 12.77; Al 2.05 2.02 12.77; Al -2.04 1.85 -12.88; Al 2.05 1.85 -12.88; Al 0.00 -2.47 13.14; Sc -2.04 -4.45 12.82; Sc 2.05 -4.45 12.82; Al 0.00 -2.67 -13.47; Al 0.00 6.29 -12.26; Al 0.00 3.75 -13.26; Al 0.00 3.83 13.24; Al 0.00 6.44 12.22; Al -2.04 -4.68 -12.92; Al 2.05 -4.68 -12.92; Al -4.08 -2.47 13.14; Al -4.08 -2.67 -13.47; Al 4.09 6.29 -12.26; Al 4.09 3.75 -13.26; Al 4.09 3.83 13.24; Al 4.09 6.44 12.22; Sc -2.04 -0.66 14.25; Sc 2.05 -0.66 14.25; Al 0.00 1.38 14.48; Al 4.09 1.38 14.48; Al 0.00 -5.23 -14.50; Sc -2.04 5.56 -14.55; Sc 2.05 5.56 -14.55; Al -4.08 -5.23 -14.50"}, "run_times": ["relaxations with the learned potential PET-MAD, which propose the guest's sites, 3 runs (108 to 176 atoms): 72 to 372 s each on 16 vCPUs (AMD EPYC, Intel Xeon).", "r²SCAN relaxation, 17 runs (108 to 176 atoms): 72 to 1,482 s each on 8 vCPUs (AMD EPYC, Intel Xeon).", "r²SCAN single point, with a search for lower electronic states, in the DFT code, 2 runs (108 atoms): 221 to 295 s each on 8 vCPUs (AMD EPYC).", "PBEsol stresses of the perfect crystal, for its lattice, in the DFT code (4 atoms): 5 s on 16 vCPUs (AMD EPYC).", "PBEsol single point, with a search for lower electronic states, in the DFT code, 2 runs (108 atoms): 75 to 80 s each on 8 vCPUs (AMD EPYC, Intel Xeon).", "RPBE stresses of the perfect crystal, for its lattice, in the DFT code (4 atoms): 5 s on 16 vCPUs (AMD EPYC).", "RPBE single point, with a search for lower electronic states, in the DFT code, 2 runs (108 atoms): 100 to 262 s each on 8 vCPUs (AMD EPYC, Intel Xeon).", "r²SCAN single point, with a search for lower electronic states, in the DFT code, 7 runs (176 atoms): 589 to 1,122 s each on 16 vCPUs (AMD EPYC, Intel Xeon).", "PBEsol single point, with a search for lower electronic states, in the DFT code, 2 runs (176 atoms): 294 to 772 s each on 16 vCPUs (Intel Xeon).", "RPBE single point, with a search for lower electronic states, in the DFT code, 4 runs (176 atoms): 23 to 37 s each on one H100.", "RPBE single point, with a search for lower electronic states, in the DFT code (176 atoms): 262 s on 16 vCPUs (AMD EPYC).", "r²SCAN single point, with a search for lower electronic states, in the DFT code, in which at least one calculation stopped for want of memory: 57 s on 16 vCPUs (Intel Xeon).", "r²SCAN single point, with a search for lower electronic states, in the DFT code (176 atoms): 478 s on 32 vCPUs (AMD EPYC).", "r²SCAN single point, with a search for lower electronic states, in the DFT code, 2 runs (176 atoms): 62 to 86 s each on one H100.", "PBEsol single point, with a search for lower electronic states, in the DFT code, 3 runs (176 atoms): 28 to 33 s each on one H100."]}